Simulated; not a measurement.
{"formula": "CoB", "space_group": "Pnma", "property": "Seebeck coefficient against doping and temperature", "of": {"carriers": "holes"}, "method": {"name": "Boltzmann equation at a constant relaxation time, on r²SCAN's bands with spin–orbit coupling", "program": "The DFT code and BoltzTraP2 26.3.1", "known_error": "In our tests on six undoped semimetals at 300 K, it had the wrong sign in four, and missed the measured coefficients by 9 to 177 μV/K. Our only test on a doped crystal whose bands overlap by over 0.1 eV in r²SCAN was Cu₃SbSe₄, which is really a semiconductor, and there it missed measured coefficients by up to 340 μV/K."}, "notes": ["BoltzTraP2 interpolated the bands from 629 k-points that symmetry leaves distinct, and misses further points near the edges by about 2 meV.", "Each mass is that of one parabolic band with as many holes and the same conductivity or Seebeck coefficient. Those are of the holes alone, and count the undoped crystal's own among them.", "The values without an axis are for grains of all orientations side by side.", "While one sign of carrier conducts, the coefficient depends on how the relaxation time changes with energy, and not on its length. The second set of values has scattering in proportion to the density of states, which in doped crystals missed measurements by more, nearly always falling short, and sometimes had the wrong sign. Among undoped semimetals it had the measured sign in CoSi, NbP, NbAs and TaAs, but on r²SCAN's bands not in Fe₂VAl.", "Doping only moves the Fermi level in the static crystal's bands, which is crude at 10²¹ per cm³. Phonon drag and polarons are left out, and whether the crystal can be so doped or so heated isn't calculated."], "caution": "Some of these results are doubtful; see the notes after them.", "values": {"net_doping_per_cm3": [1e+18, 1e+19, 1e+20, 1e+21], "seebeck_coefficient_microvolt_per_K": {"300 K": [4, 6, 29, 96], "600 K": [-9, -8, 2, 80], "900 K": [-26, -26, -21, 27]}, "seebeck_coefficient_with_scattering_by_density_of_states_microvolt_per_K": {"300 K": [-10, -10, -7, 20], "600 K": [-42, -41, -38, -7], "900 K": [-71, -71, -69, -52]}, "seebeck_coefficient_by_axis_microvolt_per_K": {"a": {"300 K": [9, 12, 39, 94], "600 K": [-30, -29, -18, 67], "900 K": [-56, -55, -50, -2]}, "b": {"300 K": [40, 43, 68, 103], "600 K": [31, 32, 41, 100], "900 K": [17, 17, 21, 60]}, "c": {"300 K": [-33, -31, -16, 86], "600 K": [-28, -27, -17, 69], "900 K": [-33, -32, -27, 24]}}, "conductivity_over_relaxation_time_1e18_per_ohm_m_s": {"300 K": [10, 10, 10, 20], "600 K": [22, 22, 22, 25], "900 K": [36, 36, 35, 36]}, "conductivity_over_relaxation_time_by_axis_1e18_per_ohm_m_s": {"a": {"300 K": [9.7, 9.8, 10, 21], "600 K": [23, 23, 23, 26], "900 K": [40, 40, 39, 38]}, "b": {"300 K": [9.6, 9.6, 10, 25], "600 K": [21, 21, 21, 28], "900 K": [33, 33, 33, 35]}, "c": {"300 K": [11, 11, 11, 15], "600 K": [21, 21, 20, 22], "900 K": [34, 34, 34, 34]}}, "undoped_seebeck_coefficient_microvolt_per_K": {"300 K": 3, "600 K": -9, "900 K": -26}, "undoped_seebeck_coefficient_with_scattering_by_density_of_states_microvolt_per_K": {"300 K": -10, "600 K": -42, "900 K": -71}, "undoped_seebeck_coefficient_by_axis_microvolt_per_K": {"a": {"300 K": 9, "600 K": -30, "900 K": -56}, "b": {"300 K": 39, "600 K": 31, "900 K": 16}, "c": {"300 K": -33, "600 K": -28, "900 K": -33}}, "undoped_conductivity_over_relaxation_time_1e18_per_ohm_m_s": {"300 K": 10, "600 K": 22, "900 K": 36}, "undoped_conductivity_over_relaxation_time_by_axis_1e18_per_ohm_m_s": {"a": {"300 K": 9.7, "600 K": 23, "900 K": 40}, "b": {"300 K": 9.6, "600 K": 21, "900 K": 33}, "c": {"300 K": 11, "600 K": 21, "900 K": 34}}, "undoped_carriers_of_each_sign_per_cm3": {"300 K": 2e+20, "600 K": 5.8e+20, "900 K": 1.1e+21}, "fermi_level_below_the_valence_band_top_eV": {"300 K": [0.02, 0.02, 0.03, 0.09], "600 K": [0.01, 0.01, 0.02, 0.06], "900 K": [0.0, 0.0, 0.0, 0.04]}, "conductivity_mass_in_electron_masses": {"300 K": [1.3, 1.3, 1.3, 1.5], "600 K": [1.7, 1.7, 1.7, 1.8], "900 K": [2.2, 2.2, 2.3, 2.3]}, "seebeck_mass_in_electron_masses": {"300 K": [3.7, 3.7, 3.8, 4.5], "600 K": [4.6, 4.6, 4.6, 4.7], "900 K": [4.8, 4.8, 4.8, 4.8]}, "highest_power_factor_over_relaxation_time_1e10_W_per_m_K2_s": {"300 K": 18, "600 K": 16, "900 K": 2.6}, "doping_at_that_power_factor_per_cm3": {"300 K": 1e+21, "600 K": 1e+21, "900 K": 1e+21}, "seebeck_coefficient_at_that_power_factor_microvolt_per_K": {"300 K": 96, "600 K": 80, "900 K": 27}, "overlap_of_these_bands_eV": 0.12}, "structure": {"cell": {"a": 5.114, "b": 3.044, "c": 3.881}, "sites": [["Co", "4c", 0.1772, 0.25, 0.1276], ["B", "4c", 0.0322, 0.25, 0.6251]], "relaxed_in": "r²SCAN", "starting_structure": "a measured one from the Crystallography Open Database"}, "ground_state": {"method": "r²SCAN", "program": "dft", "energy_above_hull_meV_per_atom": 0, "magnetic_order": "none"}, "notes_on_the_results": {"notes": ["The undoped crystal's own electrons and holes change the coefficient by 10 μV/K or more up to 10²¹ per cm³ at 300 K, up to 10²¹ at 600 K and up to 10²¹ at 900 K, and the second set's often at heavier doping and lower temperature too. Those values, of which some even have their sign reversed, hang on the overlap, and on giving electrons and holes the same relaxation time. r²SCAN can close a real gap. HSE06 gives these bands a gap of 0.11 eV.", "The bands have an overlap of 0.12 eV, against an overlap of 0.12 eV without spin–orbit coupling. A narrow gap or an overlap can change much with the method, and these results with it.", "Within 0.3 eV of their top, the valence bands have maxima at a point near k = (0.29, 0.22, 0) (4 valleys), at a point near k = (0.5, 0.27, 0) (2 valleys, 0.11 eV lower) and at Γ (one valley, 0.12 eV lower). Here k is in the reciprocal axes of the conventional cell. Valleys with a barrier of under 15 meV between them count as one.", "If the real crystal has a gap, even HSE06 may leave it too narrow or closed, since the structure was relaxed without one, which can move the bonds that set it.", "The undoped values hang on the overlap, and the coefficient above all on the assumption that electrons and holes have the same relaxation time. At 300 K the two sets disagree even in its sign, so the bands alone don't settle it.", "The highest power factor is sought among the dopings of 10¹⁷ to 10²¹ per cm³ that give the coefficient the carriers' own sign, and leave the Fermi level within 0.5 eV of the overlap. At 300, 600 and 900 K it is still rising at one of those limits. At 300, 600 and 900 K its coefficient is under 100 μV/K in size, so the carriers' own conduction of heat would leave a poor thermoelectric.", "The remaining notes are on the crystal's structure and ground state.", "The ground state's bands, in r²SCAN, touch or overlap only slightly, and that functional can close a real gap."]}, "run_times": {"this_property": ["r²SCAN+SOC single point with band energies, 3 runs (8 atoms, 840 k-points): from 29 s (bands at 117 k-points) to 57 s (bands at 293 k-points) on 16 vCPUs, summing to 2.2 min.", "BoltzTraP2, band interpolation and Boltzmann transport (8 atoms, 12 bands, 629 irreducible k-points): 21 s on 4 vCPUs (Intel Xeon).", "BoltzTraP2, band interpolation and search for valleys (8 atoms, 12 bands, 629 irreducible k-points): 8 s on 4 vCPUs (Intel Xeon).", "Together these used 37 vCPU-minutes."]}}